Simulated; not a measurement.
{"material": "amorphous Hf₀.₅Ti₀.₅O₁.₄₅N₀.₃₆ on GaN", "family": "amorphous insulators on GaN and silicon carbide", "design": {"channel": "GaN", "host": "Hf", "guest": "Ti", "share": 0.5, "nitrogen": 0.2}, "what": "one cell of amorphous Hf₀.₅Ti₀.₅O₁.₄₅N₀.₃₆", "formula": "Hf19Ti19N14O55", "method": "Quenched from the melt with the learned potential PET-MAD, which also gave the vibrations, and relaxed with its cell in r²SCAN (our DFT code). The gap with vibrations is from one snapshot, so its difference from the gap at rest is noisy. A gap is at Γ. It passes over one filled level for every 20 anions, and up to as many empty ones that are spread over fewer than ten atoms. The optical permittivity is from r²SCAN in VASP.", "check_against_measurements": {"summary": "Barriers for holes were compared with 18 photoemission values from three groups, mostly of simple oxides on GaN. A change of insulator within one group's values was 0.63 eV off, against 1.03 eV for predicting no change, but among the metal oxides alone it was hardly better than predicting no change. Barriers for electrons failed the same check (1.6 eV off, no better than no change), and oxynitrides, the interface's own dipole and the other properties are unchecked.", "properties": {"barrier for holes": {"bar": "missed, with an error in a change of 0.63 eV, where 0.5 was allowed and predicting no change gives 1.03", "least_change_taken_as_resolved": "0.65 eV"}}, "failed": {"barrier for electrons": "an error in a change of 1.63 eV, against a bar of 0.50 and 1.60 for predicting no change"}}, "known_limit": "Against 12 measured cases on GaN and SiC, ten of this method's conduction edges were within about 0.8 eV, as often high as low. MgO's was about 3 eV too low, and that of an oxide of Al and Ti 1.5 eV too high. So a change in the barrier for electrons between insulators was no better than predicting none.", "caveats": ["By our own rule, a cell is partly crystallised if its cations' strongest Bragg peak is over half a perfect crystal's. Glassy ones have 0.15 to 0.4 of it, and some lie between.", "The hybrid's gaps of these glasses can miss those of real films by about 2 eV either way. Silica's is 9.9 eV against a measured 8.9 (Afanas'ev and Stesmans, 2000), and MgO's barriers on GaN are 2.3 eV for holes and 0.1 for electrons, against a measured 1.2 and 2.8 (Supardan and colleagues, 2019)."], "quench_ps": 14.7, "partly_crystallised": false, "density_g_cm3": 6.326, "optical_permittivity_zz": 5.096, "gap_ev": {"r2scan": 2.704, "hse06": 3.669, "dielectric_dependent_pbe0": 3.969, "dielectric_dependent_pbe0_with_vibrations": 4.055}, "cations": {"Hf": {"anions_around": 6.263, "median_bond_angstrom": 2.125}, "Ti": {"anions_around": 5.263, "median_bond_angstrom": 1.93}}, "largest_force_left_ev_angstrom": 0.057, "structure_from_learned_potential": {"lattice_angstrom": [[11.209, 0.0, 0.0], [0.0, 11.209, 0.0], [0.0, 0.0, 11.209]], "sites_fractional": [["O", 0.2105, 0.9275, 0.4754], ["O", 0.9285, 0.1019, 0.11], ["O", 0.3313, 0.6619, 0.8758], ["O", 0.6307, 0.9034, 0.9026], ["N", 0.261, 0.3089, 0.4801], ["O", 0.3716, 0.6396, 0.1975], ["Ti", 0.6651, 0.9393, 0.3409], ["Ti", 0.6931, 0.9262, 0.7507], ["Ti", 0.2284, 0.5632, 0.2315], ["O", 0.6172, 0.2273, 0.799], ["Hf", 0.626, 0.4446, 0.5352], ["O", 0.0184, 0.8535, 0.6153], ["N", 0.5144, 0.9003, 0.4197], ["Ti", 0.048, 0.5535, 0.4337], ["Ti", 0.4164, 0.2658, 0.4531], ["O", 0.155, 0.6769, 0.3362], ["Hf", 0.1353, 0.8573, 0.3049], ["O", 0.1509, 0.5762, 0.0965], ["O", 0.8218, 0.6738, 0.1193], ["O", 0.0749, 0.0681, 0.923], ["Hf", 0.9697, 0.1351, 0.7728], ["Hf", 0.3717, 0.0084, 0.4059], ["Hf", 0.7837, 0.6581, 0.2983], ["O", 0.6871, 0.1159, 0.0505], ["N", 0.3514, 0.2105, 0.7735], ["N", 0.9448, 0.2569, 0.3334], ["Hf", 0.8017, 0.3787, 0.2976], ["O", 0.5728, 0.795, 0.7122], ["O", 0.3484, 0.4273, 0.2208], ["N", 0.2788, 0.4225, 0.9536], ["Hf", 0.5082, 0.5189, 0.2711], ["O", 0.8237, 0.3305, 0.1274], ["O", 0.4803, 0.7996, 0.0452], ["O", 0.8307, 0.8924, 0.0478], ["Ti", 0.5082, 0.7496, 0.5299], ["N", 0.1439, 0.0449, 0.6905], ["Hf", 0.4668, 0.7904, 0.2314], ["N", 0.1277, 0.2866, 0.7333], ["O", 0.6141, 0.6555, 0.1911], ["Hf", 0.9655, 0.7479, 0.7657], ["N", 0.7554, 0.8148, 0.3937], ["O", 0.8184, 0.7329, 0.8861], ["O", 0.5369, 0.2868, 0.5842], ["Ti", 0.2089, 0.5757, 0.9378], ["Ti", 0.7356, 0.3293, 0.8017], ["Hf", 0.9082, 0.2503, 0.5231], ["Hf", 0.6386, 0.288, 0.0633], ["O", 0.4304, 0.1573, 0.3301], ["O", 0.1287, 0.4539, 0.3238], ["O", 0.2673, 0.1251, 0.0293], ["Ti", 0.136, 0.2873, 0.3627], ["O", 0.8695, 0.2103, 0.9154], ["Hf", 0.9339, 0.082, 0.2879], ["Ti", 0.0562, 0.0134, 0.5443], ["O", 0.7033, 0.3979, 0.9435], ["O", 0.6036, 0.0318, 0.673], ["O", 0.0486, 0.7216, 0.9303], ["O", 0.0854, 0.283, 0.0519], ["N", 0.3603, 0.7377, 0.6039], ["O", 0.1561, 0.7335, 0.7288], ["O", 0.9101, 0.5948, 0.707], ["O", 0.0276, 0.8015, 0.174], ["Ti", 0.8766, 0.8153, 0.5141], ["Hf", 0.2392, 0.8698, 0.6613], ["O", 0.9253, 0.6717, 0.4519], ["O", 0.2014, 0.2259, 0.2316], ["O", 0.9049, 0.5194, 0.2945], ["O", 0.6249, 0.8864, 0.1937], ["Ti", 0.498, 0.1636, 0.6863], ["O", 0.8388, 0.0088, 0.8234], ["Hf", 0.6753, 0.7684, 0.0297], ["Ti", 0.2647, 0.6074, 0.6684], ["O", 0.6942, 0.4626, 0.7083], ["O", 0.9895, 0.4166, 0.5271], ["Ti", 0.2215, 0.1986, 0.6072], ["O", 0.6225, 0.3797, 0.2178], ["N", 0.7967, 0.8056, 0.6619], ["O", 0.9505, 0.4402, 0.8971], ["O", 0.1044, 0.0212, 0.2217], ["Ti", 0.9355, 0.3304, 0.0085], ["O", 0.3555, 0.4728, 0.6926], ["N", 0.3377, 0.9244, 0.8096], ["Hf", 0.4572, 0.7914, 0.8667], ["O", 0.6887, 0.5254, 0.3752], ["Ti", 0.8154, 0.0488, 0.9932], ["O", 0.6022, 0.6614, 0.8963], ["O", 0.7651, 0.0694, 0.3368], ["O", 0.1561, 0.5718, 0.5508], ["O", 0.909, 0.0786, 0.6018], ["O", 0.4821, 0.4283, 0.4261], ["Ti", 0.2737, 0.3693, 0.794], ["Hf", 0.704, 0.652, 0.7458], ["Ti", 0.9417, 0.7623, 0.0475], ["Hf", 0.2523, 0.0757, 0.8515], ["O", 0.3133, 0.888, 0.2651], ["Hf", 0.0023, 0.4331, 0.7194], ["N", 0.0886, 0.1622, 0.4801], ["O", 0.4847, 0.6717, 0.3841], ["O", 0.4681, 0.2706, 0.0515], ["O", 0.7516, 0.3246, 0.4704], ["O", 0.9821, 0.9319, 0.4003], ["O", 0.1535, 0.5188, 0.7885], ["Hf", 0.3062, 0.3049, 0.093], ["O", 0.6106, 0.6213, 0.581], ["Ti", 0.1093, 0.1196, 0.084], ["N", 0.3787, 0.1168, 0.5573], ["N", 0.8815, 0.2903, 0.7041]]}, "structure_after_r2scan": {"lattice_angstrom": [[10.9, 0.08, 0.156], [0.08, 11.46, -0.018], [0.156, -0.018, 11.301]], "sites_fractional": [["O", 0.213, 0.9281, 0.4778], ["O", 0.9353, 0.1029, 0.1266], ["O", 0.3233, 0.6588, 0.8736], ["O", 0.6193, 0.8981, 0.9054], ["N", 0.259, 0.3048, 0.4791], ["O", 0.3615, 0.6375, 0.2077], ["Ti", 0.6766, 0.9222, 0.3407], ["Ti", 0.6937, 0.9259, 0.7578], ["Ti", 0.2139, 0.561, 0.224], ["O", 0.6029, 0.226, 0.7975], ["Hf", 0.6072, 0.452, 0.5339], ["O", 0.0214, 0.8705, 0.6325], ["N", 0.522, 0.9028, 0.4218], ["Ti", 0.055, 0.556, 0.4413], ["Ti", 0.4206, 0.2597, 0.4481], ["O", 0.1402, 0.6763, 0.3298], ["Hf", 0.1366, 0.8574, 0.3075], ["O", 0.1431, 0.5749, 0.0871], ["O", 0.8286, 0.6815, 0.1151], ["O", 0.0765, 0.066, 0.9287], ["Hf", 0.9685, 0.1434, 0.7776], ["Hf", 0.3752, 0.0085, 0.4034], ["Hf", 0.7544, 0.661, 0.2826], ["O", 0.692, 0.1153, 0.0609], ["N", 0.3455, 0.2068, 0.7637], ["N", 0.9371, 0.2643, 0.3424], ["Hf", 0.8013, 0.3921, 0.3029], ["O", 0.5691, 0.7955, 0.7153], ["O", 0.3405, 0.4275, 0.2065], ["N", 0.2758, 0.4189, 0.9392], ["Hf", 0.4987, 0.5119, 0.2693], ["O", 0.8327, 0.3481, 0.1331], ["O", 0.4738, 0.7974, 0.0465], ["O", 0.8398, 0.8958, 0.0415], ["Ti", 0.5141, 0.7539, 0.5244], ["N", 0.145, 0.0521, 0.689], ["Hf", 0.4639, 0.7813, 0.225], ["N", 0.1198, 0.2858, 0.7288], ["O", 0.6053, 0.6324, 0.1712], ["Hf", 0.9622, 0.7415, 0.7598], ["N", 0.7653, 0.7979, 0.3994], ["O", 0.8107, 0.7407, 0.8809], ["O", 0.5384, 0.2836, 0.576], ["Ti", 0.1987, 0.5693, 0.9264], ["Ti", 0.7104, 0.339, 0.794], ["Hf", 0.9079, 0.2653, 0.5312], ["Hf", 0.6461, 0.2857, 0.0701], ["O", 0.4357, 0.1528, 0.3268], ["O", 0.1199, 0.4526, 0.319], ["O", 0.2764, 0.124, 0.025], ["Ti", 0.1375, 0.2894, 0.3614], ["O", 0.885, 0.2087, 0.9318], ["Hf", 0.9423, 0.0888, 0.3032], ["Ti", 0.0532, 0.0212, 0.5497], ["O", 0.7105, 0.3894, 0.9439], ["O", 0.6047, 0.0288, 0.6771], ["O", 0.0487, 0.7191, 0.9196], ["O", 0.0947, 0.2782, 0.0516], ["N", 0.3622, 0.7395, 0.5979], ["O", 0.1504, 0.7177, 0.7089], ["O", 0.8901, 0.5872, 0.7219], ["O", 0.0479, 0.8122, 0.1617], ["Ti", 0.8858, 0.8149, 0.5192], ["Hf", 0.2283, 0.8633, 0.6571], ["O", 0.9603, 0.6762, 0.5095], ["O", 0.2013, 0.2257, 0.2281], ["O", 0.892, 0.5422, 0.3119], ["O", 0.6441, 0.8478, 0.1997], ["Ti", 0.4996, 0.1622, 0.6796], ["O", 0.833, 0.0187, 0.8304], ["Hf", 0.6771, 0.7637, 0.0181], ["Ti", 0.2753, 0.6016, 0.6552], ["O", 0.6628, 0.4692, 0.7101], ["O", 0.9947, 0.4234, 0.5389], ["Ti", 0.2218, 0.1954, 0.6076], ["O", 0.6189, 0.3693, 0.2256], ["N", 0.798, 0.8096, 0.6638], ["O", 0.9782, 0.4509, 0.9124], ["O", 0.1141, 0.0212, 0.231], ["Ti", 0.9448, 0.3354, 0.0107], ["O", 0.373, 0.4705, 0.6854], ["N", 0.3249, 0.9149, 0.8064], ["Hf", 0.4496, 0.7899, 0.868], ["O", 0.6699, 0.5249, 0.3695], ["Ti", 0.8284, 0.0533, 0.0017], ["O", 0.5959, 0.658, 0.8946], ["O", 0.7694, 0.0535, 0.3401], ["O", 0.1907, 0.5595, 0.5271], ["O", 0.9071, 0.0977, 0.6092], ["O", 0.4652, 0.428, 0.425], ["Ti", 0.278, 0.3689, 0.7817], ["Hf", 0.6968, 0.6521, 0.7416], ["Ti", 0.9523, 0.769, 0.047], ["Hf", 0.2527, 0.0702, 0.8503], ["O", 0.3175, 0.8858, 0.2677], ["Hf", 0.9948, 0.434, 0.731], ["N", 0.0862, 0.1605, 0.47], ["O", 0.4948, 0.677, 0.3776], ["O", 0.4736, 0.2776, 0.0445], ["O", 0.751, 0.3453, 0.4795], ["O", 0.9837, 0.9304, 0.4092], ["O", 0.1603, 0.5144, 0.7693], ["Hf", 0.3028, 0.3067, 0.0815], ["O", 0.6152, 0.6275, 0.575], ["Ti", 0.1176, 0.1164, 0.0909], ["N", 0.3807, 0.1162, 0.5513], ["N", 0.8684, 0.2998, 0.7189]]}, "run_times": ["r²SCAN and HSE06 on the channel's crystal in our DFT code (4 atoms): 11 s on 16 vCPUs (Intel Xeon).", "melt, quench and vibrations of the glass with PET-MAD, 6 runs (107 atoms): 1,925 to 3,617 s each on 4 vCPUs (AMD EPYC).", "r²SCAN relaxation of the glass in our DFT code, 6 runs (107 atoms): 217 to 420 s each on 16 vCPUs (AMD EPYC).", "levels of the glass in our DFT code, once with HSE06 and twice with dielectric-dependent PBE0, 6 runs (107 atoms): 442 to 1,060 s each on 16 vCPUs (AMD EPYC, Intel Xeon).", "melt and quench of the insulator on the channel with PET-MAD, 10 runs (289 atoms): 718 to 3,308 s each on 16 vCPUs (AMD EPYC, Intel Xeon).", "r²SCAN relaxation of the stack in our DFT code, 10 runs (379 atoms): 534 to 1,065 s each on 16 vCPUs (AMD EPYC, Intel Xeon)."]}